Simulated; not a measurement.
{"material": "amorphous SiO₂/largely crystalline HfO₂ with an oxide layer of 50% Dy and 50% Lu", "family": "dipole layers between amorphous silica and largely crystalline hafnia", "design": {"dopant": "Lu", "codopant": "Dy", "share": 50}, "added_cations_1e14_per_cm2": {"Dy": 3.63, "Lu": 3.63}, "method": "Learned potentials made this structure. NEP89 quenched the two films, and PET-MAD relaxed them, and then, with every mass set to 25 u, melted the middle of the stack at 5000 K, held it at 3200 K for 4.5 ps, cooled it to 1400 K in 9 ps and then to 100 K, and relaxed it. r²SCAN in our DFT code at 500 eV (PAW, Γ point, dipole correction) then relaxed it for up to 12 steps, towards 0.12 eV/Å. Atoms tagged 0 stayed where the potentials put them, and those tagged 2 moved as one body. The undoped stacks' and crystalline oxides' values were calculated beforehand in our DFT code, with the same PAW files. A threshold shift is the vacuum step of a blank, which is the same stack with a layer of HfO₂, less this stack's. The learned potential is poor for open 4f shells, so it melted Y in place of Dy, and only the DFT relaxation tells the two apart. There Dy is trivalent, with its 4f electrons held in the core, so their levels are left out of the gap.", "check_against_measurements": "This method missed its check: for six elements, differences between mean shifts were 0.32 V off, where 0.25 was allowed and predicting no change gives 0.44. That supports a large change's direction, and not its size. The other quantities are unchecked. Measured with Dy alone, in other stacks: about −0.25 V from a 1 nm cap, of which an unknown share reached the interface (Van Elshocht et al., Journal of Vacuum Science and Technology B 27, 209, 2009). No measured shift was compared for Lu.", "limits": "There is no silicon channel, gate metal or fixed charge, and the layer was put at the interface by hand. The potentials have no explicit long-range electrostatics. PET-MAD's energies favour large dipoles more than r²SCAN's do, so it probably exaggerates differences between layers. The slab's free faces can set its gap. The melt's height is fixed by an assumed volume for each oxide, which the added thickness mostly repeats.", "note": "This is one small glass. Its step scatters from glass to glass by 0.6 to 1.2 V, depending on the layer, so only the mean of many is a prediction. A state's shares are as our DFT code divides it among the atoms, and another division would give other shares.", "caution": "Some of these results are doubtful; see the notes after them.", "zero_of_the_shifts": "The blank only adds HfO₂ to HfO₂, which should shift nothing, yet its vacuum step lies 0.26 ± 0.05 V from that of the stack with no layer, for an unknown cause. So the zero of these shifts is unsure by about that much, and those from the blank were mostly more negative than the measured ones.", "threshold_shift_of_all_cells_V": {"mean": -0.386, "standard_error": 0.072, "cells": 128, "mean_from_the_stack_with_no_layer": -0.121}, "r2SCAN": {"vacuum_step_hafnia_less_silica_eV": -0.826, "slab_gap_eV": 4.172, "highest_filled_state_shares": {"Si": 0.0, "O": 0.96, "Hf": 0.04, "Lu": 0.0, "Dy": 0.0}, "lowest_empty_state_shares": {"Si": 0.06, "O": 0.52, "Hf": 0.02, "Lu": 0.14, "Dy": 0.26}, "threshold_shift_V": -0.026, "largest_force_left_eV_per_angstrom": 0.085, "dopants": {"Dy": {"effective_coordination_number": 4.59, "oxygen_bond_angstrom": 2.23, "share_of_its_oxygens_on_Si": 0.65, "share_of_its_oxygens_on_Hf": 0.35}, "Lu": {"effective_coordination_number": 5.04, "oxygen_bond_angstrom": 2.196, "share_of_its_oxygens_on_Si": 0.39, "share_of_its_oxygens_on_Hf": 0.5}}, "Si_O_Si_bridges": 40, "oxygens_on_one_Si": 16, "O_O_bonds": 0}, "structure_from_the_learned_potentials": {"cell_angstrom": [10.5, 10.5, 29.0], "elements": "Si O Si O O O O O O Si O O O O Si Si O Si O Si O O O O Si O Si Si O O Si O O Si Si Si O O O Si O Si O O O Si Si Si Si O O O O O O O O O O O Si Si O O Si O O Si O O O O O O O Hf Hf O O Hf O O O Hf O O Hf O Hf O O Hf O Hf O O Hf Hf O O Hf O O Hf O O O O Hf Hf Hf O O O O O Hf O Hf O O O O O O O O Hf Hf O O O Hf Hf Hf O O O O O O Hf Hf O Lu Dy O O O O Lu O O Dy Dy O O Lu O O O O Dy Lu", "tags": "00010100001101010001111001111001111101100101001000011001000111011110001111212111112121212121211111221211212122221112212222211211122122121222122211111111111111111111", "positions_angstrom": [[9.522, 5.212, 6.42], [1.116, 10.161, 7.63], [8.882, 2.516, 6.413], [5.108, 3.642, 13.374], [2.77, 6.05, 5.588], [9.528, 8.361, 12.36], [8.828, 3.955, 5.636], [6.67, 3.954, 8.986], [2.35, 8.626, 5.705], [1.227, 9.735, 6.041], [8.752, 0.893, 10.551], [6.199, 2.255, 10.951], [7.623, 1.512, 6.146], [4.482, 8.287, 10.084], [9.323, 7.994, 6.36], [3.406, 4.403, 9.14], [2.025, 3.406, 5.325], [4.542, 7.228, 8.871], [2.175, 1.933, 7.376], [3.488, 3.868, 13.293], [6.478, 9.948, 10.527], [3.052, 2.673, 12.134], [2.491, 1.2, 9.932], [5.944, 7.46, 8.052], [6.15, 8.318, 6.672], [4.42, 10.022, 12.212], [9.491, 6.674, 11.939], [9.935, 8.048, 9.478], [0.213, 1.547, 8.983], [8.635, 5.38, 7.788], [1.447, 2.0, 5.918], [3.564, 8.368, 14.392], [3.925, 3.36, 17.112], [9.814, 2.144, 10.189], [7.676, 4.219, 15.43], [2.037, 2.547, 10.848], [1.71, 0.561, 5.198], [4.321, 3.129, 9.384], [5.839, 7.858, 12.325], [3.375, 7.465, 6.156], [9.518, 6.581, 5.577], [5.461, 3.233, 17.491], [7.717, 8.217, 6.252], [4.255, 5.757, 9.541], [3.365, 7.484, 7.781], [2.111, 4.739, 6.301], [0.434, 9.139, 11.856], [8.258, 4.146, 8.763], [6.875, 0.624, 7.312], [3.033, 4.495, 7.597], [9.944, 7.774, 7.866], [0.39, 10.454, 12.802], [10.413, 6.16, 13.199], [5.924, 9.937, 6.764], [8.842, 2.826, 8.011], [8.49, 8.658, 9.86], [4.935, 7.755, 5.701], [0.576, 4.932, 6.8], [10.242, 9.147, 5.671], [0.44, 9.165, 10.201], [7.93, 10.17, 9.798], [5.837, 2.642, 9.47], [5.98, 1.523, 8.304], [10.166, 6.725, 10.416], [5.32, 9.018, 11.273], [9.074, 3.648, 10.143], [8.036, 6.066, 11.795], [1.67, 0.915, 8.528], [10.326, 1.927, 6.041], [8.086, 10.448, 8.157], [2.118, 3.99, 10.05], [8.393, 2.82, 15.155], [6.8, 0.132, 13.569], [1.441, 6.243, 20.123], [1.413, 4.571, 23.798], [1.118, 9.159, 16.965], [8.418, 6.016, 22.268], [1.027, 3.095, 16.912], [8.755, 8.659, 19.803], [10.089, 7.089, 19.589], [0.885, 8.619, 19.152], [2.745, 6.087, 17.894], [6.661, 2.181, 21.792], [10.126, 10.217, 19.698], [1.406, 2.128, 23.735], [8.376, 2.945, 18.405], [3.162, 3.424, 23.374], [3.201, 0.979, 17.823], [6.663, 3.431, 23.378], [5.904, 1.641, 17.615], [4.916, 9.822, 23.794], [2.975, 1.8, 19.673], [10.16, 7.423, 21.777], [3.201, 7.333, 19.401], [8.62, 0.15, 16.073], [5.745, 9.296, 16.382], [2.702, 2.057, 16.0], [7.797, 9.058, 16.972], [6.666, 10.15, 21.981], [8.419, 9.828, 23.792], [4.744, 10.074, 17.928], [3.166, 4.895, 21.982], [10.056, 5.357, 18.483], [6.575, 7.886, 19.722], [10.162, 10.15, 21.971], [8.479, 0.864, 20.161], [3.161, 2.174, 21.786], [8.698, 5.092, 16.42], [4.916, 0.765, 22.272], [10.166, 8.677, 23.36], [1.414, 0.762, 22.26], [10.155, 2.177, 21.781], [6.792, 9.859, 18.635], [4.918, 1.111, 20.042], [8.225, 6.064, 20.105], [8.414, 2.135, 23.744], [4.916, 6.013, 22.271], [4.723, 8.821, 19.513], [3.167, 8.676, 23.364], [6.676, 7.429, 21.786], [3.17, 7.422, 21.782], [3.168, 10.146, 21.974], [4.91, 4.574, 23.802], [1.407, 0.71, 20.184], [7.875, 8.342, 14.948], [1.415, 7.38, 23.73], [1.534, 0.257, 15.669], [1.468, 4.661, 18.232], [7.911, 4.991, 18.355], [8.426, 7.385, 23.743], [6.665, 4.901, 21.989], [6.054, 3.776, 18.96], [8.414, 0.769, 22.266], [1.415, 6.008, 22.264], [6.845, 1.807, 19.49], [4.909, 2.131, 23.748], [10.447, 0.264, 17.862], [4.921, 7.381, 23.741], [8.415, 4.579, 23.799], [10.165, 4.895, 21.978], [4.944, 6.448, 20.068], [6.671, 8.678, 23.37], [10.161, 3.425, 23.37], [1.417, 9.822, 23.785], [2.523, 10.087, 13.763], [8.797, 10.213, 13.945], [7.332, 5.295, 14.294], [0.488, 2.374, 11.331], [3.867, 1.066, 14.602], [9.628, 8.056, 17.198], [5.627, 8.963, 14.279], [3.006, 8.802, 17.677], [2.234, 3.554, 19.584], [6.123, 5.601, 12.555], [5.36, 1.509, 12.767], [1.776, 8.388, 12.337], [2.59, 3.53, 14.581], [9.555, 2.031, 16.844], [3.413, 5.426, 12.864], [7.111, 7.037, 17.982], [0.919, 7.884, 15.34], [6.421, 4.123, 16.513], [9.441, 6.813, 15.215], [2.133, 6.912, 13.751]]}, "structure_after_r2SCAN": {"cell_angstrom": [10.5, 10.5, 29.0], "elements": "Si O Si O O O O O O Si O O O O Si Si O Si O Si O O O O Si O Si Si O O Si O O Si Si Si O O O Si O Si O O O Si Si Si Si O O O O O O O O O O O Si Si O O Si O O Si O O O O O O O Hf Hf O O Hf O O O Hf O O Hf O Hf O O Hf O Hf O O Hf Hf O O Hf O O Hf O O O O Hf Hf Hf O O O O O Hf O Hf O O O O O O O O Hf Hf O O O Hf Hf Hf O O O O O O Hf Hf O Lu Dy O O O O Lu O O Dy Dy O O Lu O O O O Dy Lu", "tags": "00010100001101010001111001111001111101100101001000011001000111011110001111212111112121212121211111221211212122221112212222211211122122121222122211111111111111111111", "positions_angstrom": [[9.522, 5.212, 6.42], [1.116, 10.161, 7.63], [8.882, 2.516, 6.413], [5.356, 3.37, 13.334], [2.77, 6.05, 5.588], [9.839, 8.158, 12.285], [8.828, 3.955, 5.636], [6.67, 3.954, 8.986], [2.35, 8.626, 5.705], [1.227, 9.735, 6.041], [8.806, 0.889, 10.566], [6.271, 2.28, 10.926], [7.623, 1.512, 6.146], [4.477, 8.328, 10.024], [9.323, 7.994, 6.36], [3.411, 4.399, 9.142], [2.025, 3.406, 5.325], [4.542, 7.228, 8.871], [2.175, 1.933, 7.376], [3.755, 3.657, 13.214], [6.56, 9.894, 10.472], [3.184, 2.553, 12.062], [2.514, 1.158, 9.91], [5.944, 7.46, 8.052], [6.15, 8.318, 6.672], [4.631, 9.848, 12.187], [9.739, 6.491, 11.798], [10.05, 8.019, 9.451], [0.225, 1.562, 8.982], [8.635, 5.38, 7.788], [1.447, 2.0, 5.918], [3.86, 8.104, 14.22], [4.281, 3.035, 16.9], [9.858, 2.151, 10.213], [8.006, 3.826, 15.128], [2.098, 2.502, 10.849], [1.71, 0.561, 5.198], [4.334, 3.126, 9.374], [6.005, 7.607, 12.077], [3.375, 7.465, 6.156], [9.518, 6.581, 5.577], [5.822, 2.851, 17.242], [7.717, 8.217, 6.252], [4.266, 5.754, 9.529], [3.365, 7.484, 7.781], [2.111, 4.739, 6.301], [0.722, 8.955, 11.747], [8.258, 4.146, 8.763], [6.875, 0.624, 7.312], [3.033, 4.495, 7.597], [9.944, 7.774, 7.866], [0.693, 10.266, 12.682], [10.698, 5.9, 12.979], [5.924, 9.937, 6.764], [8.842, 2.826, 8.011], [8.652, 8.685, 9.91], [4.935, 7.755, 5.701], [0.576, 4.932, 6.8], [10.242, 9.147, 5.671], [0.644, 9.069, 10.109], [8.022, 10.159, 9.788], [5.845, 2.639, 9.46], [5.98, 1.523, 8.304], [10.334, 6.632, 10.257], [5.462, 8.871, 11.185], [9.093, 3.64, 10.139], [8.257, 5.959, 11.661], [1.67, 0.915, 8.528], [10.326, 1.927, 6.041], [8.086, 10.448, 8.157], [2.143, 3.96, 10.064], [8.684, 2.407, 14.837], [7.07, -0.203, 13.419], [1.786, 5.806, 19.801], [1.777, 4.108, 23.498], [1.463, 8.816, 16.734], [8.782, 5.553, 21.968], [1.343, 2.735, 16.732], [9.07, 8.241, 19.55], [10.411, 6.69, 19.288], [1.201, 8.217, 18.875], [3.129, 5.717, 17.607], [7.025, 1.718, 21.492], [10.484, 9.815, 19.431], [1.77, 1.665, 23.435], [8.742, 2.527, 18.12], [3.526, 2.96, 23.074], [3.545, 0.639, 17.552], [7.027, 2.967, 23.078], [6.232, 1.257, 17.293], [5.28, 9.359, 23.494], [3.313, 1.42, 19.402], [10.524, 6.96, 21.477], [3.594, 6.927, 19.125], [8.937, -0.196, 15.874], [6.062, 8.924, 16.193], [3.004, 1.794, 15.828], [8.117, 8.703, 16.753], [7.03, 9.687, 21.681], [8.783, 9.365, 23.492], [5.069, 9.724, 17.722], [3.53, 4.431, 21.682], [10.395, 4.999, 18.144], [6.953, 7.465, 19.461], [10.527, 9.686, 21.671], [8.857, 0.45, 19.883], [3.525, 1.71, 21.486], [9.058, 4.672, 16.099], [5.28, 0.302, 21.972], [10.53, 8.214, 23.06], [1.778, 0.299, 21.96], [10.519, 1.714, 21.48], [7.155, 9.586, 18.399], [5.254, 0.652, 19.726], [8.576, 5.618, 19.806], [8.778, 1.672, 23.444], [5.28, 5.55, 21.971], [5.124, 8.394, 19.246], [3.531, 8.213, 23.064], [7.04, 6.966, 21.486], [3.534, 6.959, 21.482], [3.532, 9.683, 21.674], [5.274, 4.111, 23.502], [1.782, 0.279, 19.889], [8.178, 8.012, 14.735], [1.78, 6.917, 23.43], [1.851, -0.056, 15.486], [1.832, 4.329, 18.019], [8.264, 4.56, 18.049], [8.79, 6.922, 23.443], [7.029, 4.438, 21.689], [6.428, 3.336, 18.71], [8.778, 0.306, 21.966], [1.779, 5.545, 21.964], [7.207, 1.311, 19.173], [5.273, 1.668, 23.448], [10.778, -0.097, 17.616], [5.285, 6.918, 23.441], [8.779, 4.116, 23.499], [10.529, 4.432, 21.678], [5.313, 6.008, 19.772], [7.035, 8.215, 23.07], [10.525, 2.962, 23.07], [1.781, 9.359, 23.485], [2.826, 9.848, 13.597], [9.087, 9.95, 13.775], [7.612, 4.907, 14.016], [0.544, 2.354, 11.344], [4.129, 0.895, 14.391], [9.946, 7.715, 16.956], [5.946, 8.601, 14.109], [3.342, 8.468, 17.484], [2.575, 3.167, 19.338], [6.358, 5.26, 12.32], [5.669, 1.263, 12.732], [2.061, 8.173, 12.157], [2.85, 3.408, 14.513], [9.915, 1.662, 16.569], [3.79, 5.2, 12.696], [7.48, 6.67, 17.696], [1.243, 7.531, 15.146], [6.797, 3.748, 16.276], [9.748, 6.489, 15.007], [2.447, 6.657, 13.549]]}, "notes_on_the_results": {"known_limit": "Where our DFT code holds a lanthanide's 4f shell in the core, it uses pslibrary's PAW files with an added f projector. That projector was set by agreement with VASP, so a repeat in VASP isn't wholly independent. "}, "run_times": ["melt and quench of 2 cells with the learned potential PET-MAD, 64 runs (164 atoms): 3,044 to 5,144 s each on 4 vCPUs (AMD EPYC).", "r²SCAN relaxation in our DFT code, 128 runs (164 atoms): 127 to 1,263 s each on 16 vCPUs (AMD EPYC, Intel Xeon).", "HSE06 single point in our DFT code, 4 runs (164 atoms): 567 to 900 s each on 16 vCPUs (AMD EPYC)."]}